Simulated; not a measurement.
{"material": "perovskite SrTiO₃ with 1 In for Ti and 1 Nb for Ti in 4 formula units, in the lowest arrangement found, stress-free", "wanted": "its permittivity, soft modes and gap, as a capacitor's dielectric", "series": ["perovskite SrTiO₃ with 1 M for Ti and 1 Nb for Ti in 4 formula units, in the lowest arrangement found, stress-free: M changes", "perovskite SrTiO₃ with n times 1 In for Ti and 1 Nb for Ti, in the lowest arrangement found, stress-free: the share changes", "perovskite SrTiO₃ with 1 In for Ti and 1 M for Ti in 4 formula units, in the lowest arrangement found, stress-free: M changes", "perovskite SrTiO₃ with 1 In for Ti in 4 formula units, made neutral, in the lowest arrangement found, stress-free: what makes it neutral changes"], "method": "Plane-wave PAW DFT in VASP 6.6.1 (a patched build, r10), at 0 K and without spin, in a neutral periodic cell, Sr₄Ti₂InNbO₁₂. It has a cutoff of 600 eV, mostly the GW potentials, a correction for Pulay stress, and 16 k-points, moved a quarter of a step off Γ. The learned potential PET-MAD relaxed all 3 distinct arrangements of the added and missing atoms. It then searched for distortions from 40 shaken starts, and PBEsol relaxed its lowest 2 minima and went on from the lowest. As the cell repeats, its added In and Nb atoms form endless sheets of sites under 4 Å apart. Each functional relaxed the atoms and the lattice itself, and went on downhill wherever a vibration at Γ was unstable, alone or with a strain, whose stiffness was taken from the learned potential. So only distortions with this cell's period were tried. Force constants are by central differences: along all 57 directions in PBEsol, and along the soft and polar ones (15 in r²SCAN+rVV10 and 17 in the LDA) in the others, with PBEsol's between the rest. Optical permittivities and Born charges are by perturbation theory, which VASP doesn't have for meta-GGAs. So each permittivity that is labelled r²SCAN+rVV10 has that functional's structure and forces, but PBEsol's optical part and Born charges on that structure. For fields of 1 MV/cm, the atoms are relaxed at fixed strain under the field's forces on their zero-field Born charges, with the symmetry that the field leaves. Gaps are on a finer mesh through Γ. A hybrid's is for the r²SCAN+rVV10 structure, as PBEsol's gap there plus the hybrid's change from it on a coarse mesh. The dielectric-dependent hybrid is PBE0 with its share of exact exchange set to 1 over PBEsol's mean optical permittivity there.", "definitions": "Permittivities are relative and at fixed strain, for one domain with classical ions at 0 K, and have no part from moving walls, hopping defects or carriers. a, b and c are the conventional axes of the ideal perovskite structure, as this cell deforms them. Where it shears them, values along a, b and c are along the three perpendicular directions that lie nearest to them. A mean is a third of the trace. A numerical range is for every force constant being 0.1 eV/Å² stiffer or softer, and a permittivity is given as over a value where a direction that carries a dipole is too flat to resolve. The permittivity between two fields is the change in electric displacement over the change in field, each applied to the relaxed cell. An axis's soft mode is the lowest transverse vibration that gives at least a tenth of the ions' permittivity along it, or else the one that gives most. Where several give about a tenth, a slight change in the forces can change which that is. A negative frequency is an imaginary one. A polar distortion is one that allows a polarisation which the ions on their ideal sites wouldn't, and may be only a dopant's off-centring. Shifts are from the nearest ideal sites, less the anions' mean shift. Their polarisation has no part from the electrons, and includes that of the atoms that move around a dopant or vacancy, which isn't ferroelectricity. Space groups hold within 0.012 Å, and coordinations are Hoppe's effective ones. A cell's framework is the bonds of the cations on Ti's sites, up to 1.3 times each one's mean length. The cell counts as its phase while it keeps most of the ideal framework's bonds, gains few others, and keeps roughly its shape, so it may be tilted, distorted, or rebuilt around a dopant.", "known_errors": ["Against measurements, where the first method is judged by marks that were set beforehand. In these checks alone, a cell with any polar distortion counts as having a 1/ε of 0, since none of the measured crystals is ferroelectric.", "1/ε of titanates and KTaO₃ at room temperature, in r²SCAN+rVV10, PBEsol and the LDA: 5 values are off by a mean 46%, 61% and 32%, or with signs −43%, −61% and −12% (mark 20%). That misses. Scored again afterwards, with each polar cell's own permittivity: 5 values are off by a mean 36%, 42% and 32%, or with signs −33%, −41% and −12%.", "1/ε of rutile, titanates and BaZrO₃ under 50 K, in r²SCAN+rVV10, PBEsol and the LDA: 6 values are off by a mean 32%, 49% and 31%, or with signs −27%, −49% and −2.7% (mark 20%). That misses.", "1/ε between undoped oxides or their axes, in r²SCAN+rVV10, PBEsol and the LDA: 20 changes are off by 23%, 24% and 26% of their mean size (mark 50%); the sign is right in 20, 20 and 20 of 20 (mark 80%). That passes. Scored again afterwards, with each polar cell's own permittivity: 20 changes are off by 24%, 26% and 26% of their mean size; the sign is right in 20, 19 and 20 of 20.", "1/ε with doping or alloying, in rutile, perovskites and MgO, where Al in rutile has only a sign, in r²SCAN+rVV10, PBEsol and the LDA: 7 changes are off by 132%, 122% and 136% of their mean size (mark 50%); the sign is right in 8, 5 and 7 of 10 (mark 80%). That misses. Scored again afterwards, with each polar cell's own permittivity: 7 changes are off by 62%, 72% and 63% of their mean size; the sign is right in 8, 6 and 7 of 10.", "Whether a crystal, alloy or strained film is ferroelectric when cold, in r²SCAN+rVV10, PBEsol and the LDA: it's right in 17, 15 and 17 of 19 (mark 80%). That passes.", "SrTiO₃'s permittivity between ±1 MV/cm at room temperature, from a fit that is probably extrapolated, and which of two directions in rutile a field lowers more, in r²SCAN+rVV10, PBEsol and the LDA: 1 value is off by 39%, 54% and 17%, or with signs 39%, 54% and 17% (mark 30%); the sign is right in 1, 1 and 1 of 1 (mark 100%). That misses.", "Undoped oxides' soft modes at room temperature, in r²SCAN+rVV10, PBEsol and the LDA: 11 values are off by a mean 17%, 27% and 15%, or with signs −14%, −27% and −9% (mark 15%). That misses.", "Undoped oxides' lattice constants at room temperature, in r²SCAN+rVV10, PBEsol and the LDA: 12 values are off by a mean 0.2%, 0.3% and 1.2%, or with signs −0.2%, −0.3% and −1.2% (mark 0.5%). That passes.", "Undoped oxides' optical permittivity, which for the first method is PBEsol's on its structure, in r²SCAN+rVV10, PBEsol and the LDA: 7 values are off by a mean 15%, 16% and 15%, or with signs 15%, 16% and 15% (mark 10%). That misses.", "Undoped oxides' gaps, mostly optical ones, in HSE06, the dielectric-dependent hybrid, r²SCAN+rVV10, PBEsol and the LDA: 18 values are off by a mean 8%, 6%, 29%, 42% and 40%, or with signs −2.6%, 3.0%, −29%, −42% and −40% (mark 10%); 11 changes are off by 38%, 20%, 38%, 48% and 43% of their mean size (mark 50%); the sign is right in 10, 11, 10, 9 and 10 of 11 (mark 80%). That passes.", "Undoped SrTiO₃ is slightly ferroelectric here in r²SCAN+rVV10 and PBEsol, but not in the LDA, so a change that undoes this can raise its permittivity. The real crystal isn't polar even when cold, because of its ions' quantum motion, which is left out here.", "A ferroelectric cell's permittivity is that of one frozen domain. So a dopant or strain that makes it more polar can lower it here, and yet raise it at room temperature, by bringing the Curie point nearer. No such permittivity has a check against measurements.", "A finer k-mesh moved a soft mode's force constant by up to 0.1 eV/Å² in rutile, anatase and SrTiO₃, which is about 3% of a permittivity of 100, and 30% of one of 1,000. Equivalent axes can differ by as much. Four cases were repeated whole on finer meshes, which moved their gaps by under 1%.", "In the first 63 repeats in Quantum ESPRESSO, with other potentials, PBEsol's 1/ε differed by a median 3%. Soft crystals differed more: KTaO₃'s permittivity was about 330 here and 2,500 there, and BaO's 109 and 75.", "A doped cell is one arrangement, and not an average over them. So the arrangement, and the cell's shape, can decide the sign of a change, and of a trend with the share.", "The learned potential slightly favours polar forms. Of the first 135 cells that were searched again from another seed, two ended lower, by 1 and 4 meV per formula unit. "], "doubts": ["Some of these results are doubtful; see the notes after them."], "static_permittivity_along_a_b_c": {"r²SCAN+rVV10": [62.0, 72.7, 147], "PBEsol": [52.0, 64.7, 108], "LDA": [113, 181, 149]}, "mean_static_permittivity": {"r²SCAN+rVV10": 93.8, "PBEsol": 75.0, "LDA": 148}, "principal_static_permittivities": {"r²SCAN+rVV10": [56.5, 77.7, 147], "PBEsol": [50.0, 64.9, 110], "LDA": [103, 125, 215]}, "optical_permittivity_along_a_b_c": {"PBEsol on the r²SCAN+rVV10 structure": [5.27, 5.28, 5.33], "PBEsol": [5.23, 5.24, 5.29], "LDA": [5.36, 5.39, 5.37]}, "along c (the most polarisable axis in PBEsol)": {"static_permittivity's_numerical_range": {"r²SCAN+rVV10": [131, 171], "PBEsol": [98.9, 123], "LDA": [132, 206]}, "permittivity_between_fields_of_±1_MV_per_cm": {"r²SCAN+rVV10": 123, "PBEsol": 130, "LDA": 114}, "polarisation_gained_in_each_field_uC_per_cm2": {"r²SCAN+rVV10": [14.71, 6.84], "PBEsol": [16.58, 6.18], "LDA": [12.07, 8.02]}, "energy_stored_in_each_field_J_per_cm3": {"r²SCAN+rVV10": [5.1, 2.9], "PBEsol": [7.08, 2.73], "LDA": [4.43, 3.43]}}, "soft_mode_along_a_b_c_per_cm": {"r²SCAN+rVV10": [120, 32, 60], "PBEsol": [120, 34, 62], "LDA": [95, 41, 41]}, "its_share_of_the_ions'_permittivity": {"r²SCAN+rVV10": [0.24, 0.11, 0.35], "PBEsol": [0.14, 0.18, 0.21], "LDA": [0.3, 0.23, 0.1]}, "the_cell's_lowest_and_highest_optical_vibration_per_cm": {"PBEsol": [34, 806]}, "gap_eV": {"r²SCAN+rVV10": 2.77, "PBEsol": 2.48, "LDA": 2.21, "HSE06": 3.91, "dielectric-dependent hybrid": 4.1}, "dielectric-dependent_hybrid's_share_of_exact_exchange": 0.189, "space_group": {"r²SCAN+rVV10": "P1, with a polar distortion", "PBEsol": "P1, with a polar distortion", "LDA": "P1, with a polar distortion"}, "a_b_c_A": {"r²SCAN+rVV10": [3.964, 3.97, 4.001], "PBEsol": [3.963, 3.974, 3.988], "LDA": [3.914, 3.927, 3.96]}, "angles_deg": {"r²SCAN+rVV10": [89.9, 89.8, 90.0], "PBEsol": [89.9, 89.8, 90.0], "LDA": [89.7, 89.8, 90.0]}, "volume_per_formula_unit_A3": {"r²SCAN+rVV10": 62.97, "PBEsol": 62.81, "LDA": 60.87}, "mean_polar_shift_of_Ti_along_a_b_c_A": {"r²SCAN+rVV10": [0.076, 0.077, -0.023], "PBEsol": [0.09, 0.093, -0.032], "LDA": [0.051, 0.043, -0.01]}, "polarisation_of_the_ions'_shifts_by_formal_charges_uC_per_cm2": {"r²SCAN+rVV10": 10.4, "PBEsol": 13.3, "LDA": 6.3}, "mean_angle_at_the_anions_that_join_octahedra_deg": {"r²SCAN+rVV10": 165.0, "PBEsol": 163.2, "LDA": 163.8}, "what_explains_them_in_r²SCAN+rVV10": {"by_element": {"Sr": {"mean_bond_A": 2.722, "shortest_bond_A": 2.518, "coordination": 10.0, "largest_shift_A": 0.13, "mean_PBEsol_born_charge_along_a_b_c_e": [2.51, 2.53, 2.61]}, "Ti": {"mean_bond_A": 1.951, "shortest_bond_A": 1.882, "coordination": 5.6, "largest_shift_A": 0.12, "mean_PBEsol_born_charge_along_a_b_c_e": [6.46, 6.48, 6.09]}, "In": {"mean_bond_A": 2.125, "shortest_bond_A": 2.119, "coordination": 6.0, "largest_shift_A": 0.03, "mean_PBEsol_born_charge_along_a_b_c_e": [4.06, 4.06, 4.2]}, "Nb": {"mean_bond_A": 1.975, "shortest_bond_A": 1.949, "coordination": 5.9, "largest_shift_A": 0.04, "mean_PBEsol_born_charge_along_a_b_c_e": [6.73, 6.73, 7.92]}, "O": {"largest_shift_A": 0.5, "mean_PBEsol_born_charge_along_a_b_c_e": [-2.81, -2.82, -2.89]}}, "framework's_bonds": {"ideal": 24, "lost": 0, "new": 0}, "valence_edge": {"over_the_mean_potential_at_the_oxygen_cores_eV": 121.98, "elements'_shares": {"O": 0.98}}, "conduction_edge": {"over_the_mean_potential_at_the_oxygen_cores_eV": 124.75, "elements'_shares": {"Ti": 0.9, "O": 0.07}}}, "changes": {"from": "perovskite SrTiO₃, stress-free", "1000 over the mean static permittivity": {"r²SCAN+rVV10": 9.2, "PBEsol": 10.2, "LDA": 5.3, "methods_agree_on_the_sign": "yes"}, "the permittivity between fields of ±1 MV/cm along the most polarisable axis": {"r²SCAN+rVV10": -116.0, "PBEsol": -137.0, "LDA": -81.0, "methods_agree_on_the_sign": "yes"}, "the gap, in eV": {"r²SCAN+rVV10": 0.39, "PBEsol": 0.36, "LDA": 0.23, "HSE06": 0.42, "dielectric-dependent hybrid": 0.68, "methods_agree_on_the_sign": "yes"}}, "r²SCAN+rVV10_structure": {"cell_A": [[3.963, 3.97, 0.01], [3.964, -3.971, 0.001], [-0.011, -0.009, -8.003]], "fractional_positions": {"Sr": "0.9993 0.0047 0.5142; 0.0099 0.9963 0.9878; 0.5048 0.4981 0.5137; 0.5104 0.5004 0.9896", "Ti": "0.0163 0.4999 0.7496; 0.5133 0.9999 0.7542", "In": "0.0003 0.5005 0.2499", "Nb": "0.4999 0.0003 0.2534", "O": "0.9807 0.4722 0.5139; 0.0010 0.5273 0.9850; 0.2404 0.2420 0.7561; 0.5087 0.0240 0.5020; 0.3187 0.2983 0.2411; 0.4841 0.9749 0.9958; 0.2537 0.7435 0.7320; 0.2006 0.8208 0.2648; 0.7350 0.2515 0.7660; 0.7486 0.7611 0.7424; 0.7952 0.1813 0.2314; 0.6791 0.7030 0.2571"}}, "notes_on_the_results": {"doubts": ["In the LDA a vibration that carries a dipole is so soft that the static permittivity along c (the most polarisable axis in PBEsol) is uncertain by more than 20%.", "The functionals differ more than twofold on the polarisation of its ions' shifts, so their static permittivities are for different states.", "In r²SCAN+rVV10 and PBEsol a field of 1 MV/cm seems to switch the cell to another polarisation or form, which may even lie slightly lower, so the permittivity between the fields includes that jump, and may not be reversible.", "In r²SCAN+rVV10, PBEsol and the LDA the cell is polar, so its permittivity may be a frozen ferroelectric's, and far from that at room temperature."]}, "run_times": ["a search with the learned potential PET-MAD (20 atoms): 141 s on 16 vCPUs (AMD EPYC).", "PBEsol relaxation in VASP, 3 runs (20 atoms): 235 to 767 s each on 16 vCPUs (AMD EPYC, Intel Xeon).", "PBEsol forces on displaced atoms in VASP, 7 runs (20 atoms): 801 to 1,228 s each on 16 vCPUs (AMD EPYC).", "r²SCAN+rVV10 relaxation in VASP, 2 runs (20 atoms): 954 to 1,257 s each on 16 vCPUs (AMD EPYC).", "PBEsol permittivity and Born charges by perturbation theory in VASP, 2 runs (20 atoms): 1,058 to 1,596 s each on 16 vCPUs (AMD EPYC, Intel Xeon).", "r²SCAN+rVV10 forces on displaced atoms in VASP, 7 runs (20 atoms): 491 to 955 s each on 16 vCPUs (AMD EPYC, Intel Xeon).", "r²SCAN+rVV10 relaxation under constant forces in VASP, 5 runs (20 atoms): 993 to 3,223 s each on 16 vCPUs (AMD EPYC, Intel Xeon).", "r²SCAN+rVV10 levels on a fine mesh in VASP (20 atoms): 420 s on 16 vCPUs (AMD EPYC).", "PBEsol relaxation under constant forces in VASP, 2 runs (20 atoms): 192 to 838 s each on 16 vCPUs (AMD EPYC).", "PBEsol levels on a fine mesh in VASP, 2 runs (20 atoms): 143 to 328 s each on 16 vCPUs (AMD EPYC, Intel Xeon).", "LDA relaxation in VASP (20 atoms): 548 s on 16 vCPUs (AMD EPYC).", "LDA forces on displaced atoms in VASP, 3 runs (20 atoms): 489 to 634 s each on 16 vCPUs (AMD EPYC, Intel Xeon).", "LDA permittivity and Born charges by perturbation theory in VASP (20 atoms): 883 s on 16 vCPUs (AMD EPYC).", "LDA relaxation under constant forces in VASP, 2 runs (20 atoms): 290 to 717 s each on 16 vCPUs (AMD EPYC, Intel Xeon).", "LDA levels on a fine mesh in VASP (20 atoms): 167 s on 16 vCPUs (AMD EPYC).", "HSE06 single point in VASP (20 atoms): 692 s on 32 vCPUs (AMD EPYC).", "dielectric-dependent hybrid single point in VASP (20 atoms): 852 s on 32 vCPUs (AMD EPYC)."]}